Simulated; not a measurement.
{"formula": "Sc2Pd12Ge7", "space_group": "P-6", "property": "relaxed structure and formation energy", "method": {"name": "r²SCAN", "program": "dft", "known_error": "On alloys and other crystals with few anions or none in our tests, it missed measured formation enthalpies by 0.05 eV per atom and volumes by 1.5% on average. Its competing phases and elements may have used any of our builds. Put on one zero, their energies agreed within 0.13 meV per atom in nine of ten, but about one magnetic run in fifty ended in another state."}, "notes": ["A learned potential took the relaxation's first steps, and DFT finished it. No distortion of lower symmetry was looked for, except any that an order of spins or orbitals brings, so the crystal may be unstable against one.", "The hull is built from a list of measured and predicted phases of these elements, in the same method. Most of those were relaxed by a learned potential and then loosely by DFT, which in a few left the potential's cell as it was.", "In our tests the cohesive energies of 22 transition metals missed by 0.4 eV per atom on average, and a compound carries its elements' errors in proportion.", "The states at the Fermi level are averaged over about 0.1 eV.", "A label such as Sc1 counts that element's sites, in the structure's order.", "The formation energy is relative to hcp Sc (ferromagnetic in r²SCAN, unlike the real metal; the moments lower that metal by about 40 meV per Sc atom), fcc Pd (ferromagnetic in r²SCAN, unlike the real metal; the moments lower that metal by about 10 meV per Pd atom) and diamond Ge.", "Our list of phases has no other structure of this formula, so none was compared."], "values": {"formation_energy_eV_per_atom": -0.628, "energy_above_hull_meV_per_atom": 23, "cohesive_energy_eV_per_atom": 4.65, "band_gap_eV": 0.0, "states_at_fermi_level_per_eV_per_atom": 0.29, "unenhanced_sommerfeld_coefficient_mJ_per_K2_per_mol_of_atoms": 0.68, "density_g_per_cm3": 9.29, "volume_Å3_per_atom": 15.96, "magnetic_order": "none", "dimensions_of_bonding": 3, "is_polar": false, "nearest_neighbours_Å": {"Pd–Ge": 2.42, "Sc–Ge": 3.03}, "neighbours": {"Sc1 and Sc2": "6 Ge at 3.03 Å and 6 Pd at 3.12 to 3.16 Å", "Pd1 and Pd3": "4 Ge at 2.42 to 2.59 Å, 5 Pd at 2.79 to 3.08 Å and 2 Sc at 3.12 to 3.16 Å", "Pd2": "4 Ge (1 at 2.42, 2 at 2.49 and 1 at 2.53 Å) and 7 Pd at 2.79 to 2.99 Å", "Pd4": "5 Ge (1 at 2.60, 2 at 2.66 and 2 at 2.78 Å) and 7 Pd at 2.92 to 3.08 Å", "Ge1": "9 Pd (3 at 2.42 and 6 at 2.78 Å)", "Ge2": "7 Pd at 2.42 to 2.66 Å and 2 Sc at 3.03 Å", "Ge3": "7 Pd at 2.44 to 2.60 Å and 2 Sc at 3.03 Å"}, "shortest_distances_of_other_pairs_Å": {"Sc–Sc": 3.71, "Ge–Ge": 3.71}, "lowest_mixture_of_other_formulas": [{"formula": "Pd2Ge", "space_group": "P-62m", "share_of_atoms": 0.714, "formation_energy_eV_per_atom": -0.522, "structure_is_from": "the Materials Project"}, {"formula": "ScPdGe", "space_group": "P-62m", "share_of_atoms": 0.286, "formation_energy_eV_per_atom": -0.973, "structure_is_from": "the Materials Project"}], "energy_above_that_mixture_meV_per_atom": 23}, "structure": {"cell": {"a": 10.217, "c": 3.708}, "sites": [["Sc", "1a", 0, 0, 0], ["Sc", "1d", "1/3", "2/3", 0.5], ["Pd", "3j", 0.1117, 0.4033, 0], ["Pd", "3j", 0.3944, 0.2182, 0], ["Pd", "3k", 0.0491, 0.7782, 0.5], ["Pd", "3k", 0.5311, 0.1002, 0.5], ["Ge", "1e", "2/3", "1/3", 0], ["Ge", "3j", 0.0799, 0.6227, 0], ["Ge", "3k", 0.2523, 0.0417, 0.5]], "relaxed_in": "r²SCAN", "before_relaxation": {"source": "a guess, made by putting other elements into a known structure and scaling its cell", "space_group": "P-6", "cell": {"a": 10.048, "c": 3.88}, "sites": [["Sc", "1a", 0, 0, 0], ["Sc", "1d", "1/3", "2/3", 0.5], ["Pd", "3j", 0.1096, 0.3874, 0], ["Pd", "3j", 0.386, 0.2103, 0], ["Pd", "3k", 0.0451, 0.7608, 0.5], ["Pd", "3k", 0.5441, 0.1195, 0.5], ["Ge", "1e", "2/3", "1/3", 0], ["Ge", "3j", 0.073, 0.6116, 0], ["Ge", "3k", 0.253, 0.0376, 0.5]]}}, "notes_on_the_results": {"notes": ["No lower state came from starting with parallel or opposed spins."]}, "run_times": {"relaxation_and_ground_state": ["The learned potential PET-MAD, first guess at the structure, which DFT may not use (21 atoms): 13 s on 4 vCPUs (AMD EPYC).", "r²SCAN single point, 2 runs (21 atoms): 32 s (160 k-points, light settings) and 78 s (54 k-points, spin-polarised) on 4 vCPUs (Intel Xeon).", "r²SCAN single point, 7 runs: from 19 s (21 atoms, 160 k-points, spin-polarised, light settings) to 2.6 min (42 atoms, 80 k-points, spin-polarised, light settings) on 16 vCPUs (Intel Xeon), summing to 6.8 min.", "r²SCAN relaxation (21 atoms, 160 k-points, 6 steps): 30 s on 16 vCPUs (Intel Xeon).", "r²SCAN single point with band energies (21 atoms, 176 k-points, bands at 118 k-points): 56 s on 16 vCPUs (Intel Xeon).", "Together these used 2.3 vCPU-hours."]}}